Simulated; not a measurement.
{"formula": "Ir2ZrGa", "space_group": "I4/mmm", "property": "electric field gradients and quadrupole couplings", "method": {"name": "r²SCAN", "program": "dft", "known_error": "These runs use's own PAW data, which differ from the ground state's."}, "notes": ["The gradients are for atoms at rest. Vzz is the tensor's principal value of largest size. A coupling is the size of eQVzz/h, for the isotope's tabulated quadrupole moment Q (Stone, IAEA, INDC(NDS)-0833, 2021).", "Spin–orbit coupling is left out, which can move the gradients at and beside Ir. In our tests it moved some heavy elements' by next to nothing, and Bi's in Bi₂Se₃ by over half."], "caution": "Some of these results are doubtful; see the notes after them.", "structure": {"cell": {"a": 4.2, "c": 7.165}, "sites": [["Ir", "4d", 0, 0.5, 0.25], ["Zr", "2a", 0, 0, 0], ["Ga", "2b", 0, 0, 0.5]], "relaxed_in": "r²SCAN", "starting_structure": "a calculated one from the Open Quantum Materials Database"}, "values": {"sites": {"Ir": {"Vzz_1e21_V_per_m2": 13.1, "asymmetry": 0.0, "Vzz_axis": "along c", "isotope": "191Ir", "quadrupole_coupling_size_MHz": 259, "highest_NQR_line_MHz": 130}, "Zr": {"Vzz_1e21_V_per_m2": -2.09, "asymmetry": 0.0, "isotope": "91Zr", "quadrupole_coupling_size_MHz": 8.88, "highest_NQR_line_MHz": 2.66}, "Ga": {"Vzz_1e21_V_per_m2": 1.29, "asymmetry": 0.0, "isotope": "69Ga", "quadrupole_coupling_size_MHz": 5.33, "highest_NQR_line_MHz": 2.67}}}, "ground_state": {"method": "r²SCAN", "program": "dft", "energy_above_hull_meV_per_atom": 8, "magnetic_order": "none"}, "notes_on_the_results": {"notes": ["By Löwdin's projections in the DFT code, Ir's d orbitals hold 8.05 electrons, and dxy + dx²−y² − (dxz + dyz)/2 − dz² is −0.09, with z along the axis of Vzz. These counts move charge from anions to cations, so they compare only between sites with like neighbours, and to about 0.03 electron. A positive imbalance makes Vzz more positive, but uneven p orbitals, which aren't counted, often outweigh it.", "The gradient at Ir is less sure than the known error says.", "At Zr and Ga, a coarser mesh of k-points may change the gradient by up to a quarter, or by 0.04 × 10²¹ V/m² where it is small."]}, "run_times": {"this_property": ["r²SCAN single point with electric field gradients (4 atoms, 16,000 k-points): 2.5 min on 4 vCPUs (Intel Xeon).", "r²SCAN single point with electric field gradients on a coarser k-mesh as a check (4 atoms, 6,400 k-points): 51 s on 4 vCPUs (Intel Xeon).", "r²SCAN single point (4 atoms, 3,456 k-points): 23 s on 4 vCPUs (AMD EPYC).", "Together these used 15 vCPU-minutes."]}}